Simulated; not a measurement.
{"formula": "LaYMg6", "space_group": "P-6m2", "property": "relaxed structure and formation energy", "method": {"name": "r²SCAN", "program": "dft", "known_error": "On alloys and other crystals with few anions or none in our tests, it missed measured formation enthalpies by 0.05 eV per atom and volumes by 1.5% on average. Its competing phases and elements may have used any of our builds. Put on one zero, their energies agreed within 0.13 meV per atom in nine of ten, but about one magnetic run in fifty ended in another state."}, "notes": ["A learned potential took the relaxation's first steps, and DFT finished it. No distortion of lower symmetry was looked for, except any that an order of spins or orbitals brings, so the crystal may be unstable against one.", "The hull is built from a list of measured and predicted phases of these elements, in the same method. Most of those were relaxed by a learned potential and then loosely by DFT, which in a few left the potential's cell as it was.", "In our tests the cohesive energies of 22 transition metals missed by 0.4 eV per atom on average, and a compound carries its elements' errors in proportion.", "The states at the Fermi level are averaged over about 0.1 eV.", "A label such as Mg1 counts that element's sites, in the structure's order.", "The formation energy is relative to double hcp La, hcp Y (ferromagnetic in r²SCAN, unlike the real metal; the moments lower that metal by about 40 meV per Y atom) and hcp Mg.", "The relaxed crystal is itself among the listed phases, one from the Materials Project."], "structure": {"cell": {"a": 6.81, "c": 5.227}, "sites": [["La", "1a", 0, 0, 0], ["Y", "1d", "1/3", "2/3", 0.5], ["Mg", "3j", 0.5042, 0.4958, 0], ["Mg", "3k", 0.8253, 0.1747, 0.5]], "relaxed_in": "r²SCAN", "before_relaxation": {"source": "a calculated one from the Materials Project", "space_group": "Amm2", "cell": {"a": 5.236, "b": 7.024, "c": 11.403}, "sites": [["La", "2a", 0, 0, 0], ["Y", "2b", 0.5, 0, 0.3025], ["Mg", "2a", 0, 0, 0.4821], ["Mg", "2b", 0.5, 0, 0.8144], ["Mg", "4d", 0, 0.2285, 0.7423], ["Mg", "4e", 0.5, 0.2251, 0.5604]]}}, "values": {"formation_energy_eV_per_atom": -0.085, "energy_above_hull_meV_per_atom": 40, "cohesive_energy_eV_per_atom": 2.37, "band_gap_eV": 0.0, "states_at_fermi_level_per_eV_per_atom": 0.85, "unenhanced_sommerfeld_coefficient_mJ_per_K2_per_mol_of_atoms": 2.0, "density_g_per_cm3": 2.96, "volume_Å3_per_atom": 26.24, "magnetic_order": "none", "dimensions_of_bonding": 3, "is_polar": false, "nearest_neighbours_Å": {"Mg–Mg": 3.23, "Y–Mg": 3.3, "La–Mg": 3.33}, "neighbours": {"La": "12 Mg (6 at 3.33 and 6 at 3.41 Å) [anticuboctahedron]", "Y": "12 Mg (6 at 3.30 and 6 at 3.41 Å) [anticuboctahedron]", "Mg1": "8 Mg (4 at 3.23, 2 at 3.32 and 2 at 3.49 Å), 2 Y at 3.30 Å and 2 La at 3.41 Å [anticuboctahedron]", "Mg2": "8 Mg (4 at 3.23, 2 at 3.24 and 2 at 3.57 Å), 2 La at 3.33 Å and 2 Y at 3.41 Å [anticuboctahedron]"}, "lowest_mixture_of_other_formulas": [{"formula": "LaMg3", "space_group": "Fm-3m", "share_of_atoms": 0.5, "formation_energy_eV_per_atom": -0.152, "structure_is_from": "the Materials Project"}, {"formula": "YMg3", "space_group": "Fm-3m", "share_of_atoms": 0.5, "formation_energy_eV_per_atom": -0.097, "structure_is_from": "the Materials Project"}], "energy_above_that_mixture_meV_per_atom": 40}, "notes_on_the_results": {"notes": ["The crystal's relaxation began in space group Amm2 with 8 atoms in the primitive cell, and ended within 0.03 Å of the higher symmetry of space group P-6m2.", "Another structure of this formula, one from the Materials Project in space group R-3m, lies 36 meV per atom below the crystal. That structure has a formation energy of −0.121 eV per atom and 25.3 Å³ per atom, and is listed with 8 atoms in its primitive cell. On its own mesh of k-points, that structure's gap is zero in r²SCAN.", "No lower state came from starting with parallel or opposed spins."]}, "run_times": {"relaxation_and_ground_state": ["The learned potential PET-MAD, first guess at the structure, which DFT may not use (8 atoms): 10 s on 4 vCPUs (Intel Xeon).", "r²SCAN single point, 9 runs (8 atoms): from 11 s (180 k-points, light settings) to 32 s (175 k-points, spin-polarised, light settings) on 4 vCPUs (Intel Xeon), summing to 2.9 min.", "r²SCAN single point, 5 runs (16 atoms, spin-polarised, light settings): from 9 s (80 k-points) to 45 s (90 k-points) on 16 vCPUs, summing to 97 s.", "r²SCAN relaxation, 4 runs (8 atoms): from 5 s (192 k-points, 4 steps) to 60 s (192 k-points, spin-polarised, 6 steps) on 16 vCPUs, summing to 2.0 min.", "r²SCAN single point with band energies (8 atoms, 252 k-points, bands at 176 k-points): 20 s on 16 vCPUs (AMD EPYC).", "Together these used 76 vCPU-minutes."]}}